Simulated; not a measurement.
{"material": "amorphous SiO₂/largely crystalline HfO₂ with an oxide layer of 75% Sc and 25% Ta", "family": "dipole layers between amorphous silica and largely crystalline hafnia", "design": {"dopant": "Ta", "codopant": "Sc", "share": 75}, "added_cations_1e14_per_cm2": {"Sc": 5.44, "Ta": 1.81}, "method": "Learned potentials made this structure. NEP89 quenched the two films, and PET-MAD relaxed them, and then, with every mass set to 25 u, melted the middle of the stack at 5000 K, held it at 3200 K for 4.5 ps, cooled it to 1400 K in 9 ps and then to 100 K, and relaxed it. r²SCAN at 500 eV (PAW, Γ point, dipole correction) then relaxed it for up to 12 steps, towards 0.12 eV/Å. Atoms tagged 0 stayed where the potentials put them, and those tagged 2 moved as one body. The undoped stacks' and crystalline oxides' values were calculated beforehand in the DFT code, with the same PAW files. A threshold shift is the vacuum step of a blank, which is the same stack with a layer of HfO₂, less this stack's.", "check_against_measurements": "This method missed its check: for six elements, differences between mean shifts were 0.32 V off, where 0.25 was allowed and predicting no change gives 0.44. That supports a large change's direction, and not its size. The other quantities are unchecked. Measured with Sc alone, in other stacks: −0.05 V for a whole film of its oxide, with fixed charge taken out (Adachi et al., ECS Transactions 11(4), 157, 2007).", "limits": "There is no silicon channel, gate metal or fixed charge, and the layer was put at the interface by hand. The potentials have no explicit long-range electrostatics. PET-MAD's energies favour large dipoles more than r²SCAN's do, so it probably exaggerates differences between layers. The slab's free faces can set its gap. The melt's height is fixed by an assumed volume for each oxide, which the added thickness mostly repeats.", "note": "This is one small glass. Its step scatters from glass to glass by 0.6 to 1.2 V, depending on the layer, so only the mean of many is a prediction. A state's shares are as the DFT code divides it among the atoms, and another division would give other shares.", "zero_of_the_shifts": "The blank only adds HfO₂ to HfO₂, which should shift nothing, yet its vacuum step lies 0.26 ± 0.05 V from that of the stack with no layer, for an unknown cause. So the zero of these shifts is unsure by about that much, and those from the blank were mostly more negative than the measured ones. This layer's mean shift is negative from the blank and positive from the stack with no layer, so the calculation doesn't show which way it moves a threshold.", "threshold_shift_of_all_cells_V": {"mean": -0.131, "standard_error": 0.081, "cells": 126, "mean_from_the_stack_with_no_layer": 0.129}, "r2SCAN": {"vacuum_step_hafnia_less_silica_eV": -1.859, "slab_gap_eV": 4.16, "highest_filled_state_shares": {"O": 0.93, "Si": 0.03, "Hf": 0.0, "Sc": 0.04, "Ta": 0.0}, "lowest_empty_state_shares": {"O": 0.38, "Si": 0.0, "Hf": 0.54, "Sc": 0.07, "Ta": 0.01}, "threshold_shift_V": 0.714, "largest_force_left_eV_per_angstrom": 0.054, "dopants": {"Sc": {"effective_coordination_number": 4.61, "oxygen_bond_angstrom": 2.066, "share_of_its_oxygens_on_Si": 0.46, "share_of_its_oxygens_on_Hf": 0.58}, "Ta": {"effective_coordination_number": 4.36, "oxygen_bond_angstrom": 1.897, "share_of_its_oxygens_on_Si": 0.0, "share_of_its_oxygens_on_Hf": 0.78}}, "Si_O_Si_bridges": 42, "oxygens_on_one_Si": 13, "O_O_bonds": 0}, "structure_from_the_learned_potentials": {"cell_angstrom": [10.5, 10.5, 29.0], "elements": "O O O O O O O O O Si O O Si Si O Si Si Si O O O O O O O Si O O O O O Si O O O O O O O O O O Si Si Si O Si O O O Si O O O Si Si O O Si Si Si O Si O Si Si O O Si O Si Si O Hf O O Hf Hf Hf O O Hf Hf O O O O Hf O O O O Hf Hf Hf Hf Hf O O O O Hf Hf O O O Hf O Hf O O O Hf Hf O O Hf O O Hf O Hf O O O Hf Hf O O O O O O Hf O O O O O O O O O O O O O Sc O Sc O O O Sc O O Ta O Sc O Sc O O Ta O Sc", "tags": "0110111011010100010100100010011100100001110011011111110100010000010011112111221212211112112211111122211222221222112122222212122111112212221211111111111111111111111111", "positions_angstrom": [[2.528, 2.356, 7.825], [2.501, 7.329, 11.207], [9.706, 0.155, 10.788], [9.384, 2.866, 5.552], [2.176, 3.947, 12.015], [10.237, 3.957, 11.509], [10.41, 9.871, 13.306], [5.701, 1.542, 8.21], [4.598, 2.152, 10.656], [2.422, 8.23, 9.827], [9.777, 0.232, 5.822], [9.905, 6.228, 12.253], [1.121, 2.605, 8.599], [9.966, 0.604, 12.321], [4.651, 5.591, 5.282], [5.046, 5.304, 8.437], [5.757, 1.38, 6.598], [9.981, 9.412, 9.799], [10.267, 6.33, 7.638], [8.622, 1.457, 12.638], [6.161, 8.542, 7.94], [0.676, 4.146, 8.442], [4.828, 0.747, 15.152], [8.3, 8.687, 6.27], [2.06, 7.514, 8.423], [2.782, 2.344, 6.206], [3.613, 1.681, 13.066], [6.246, 7.569, 5.497], [6.214, 5.723, 7.405], [9.055, 8.178, 10.323], [1.101, 9.192, 9.975], [8.948, 5.109, 11.441], [2.756, 3.814, 5.519], [6.211, 10.37, 6.123], [7.2, 2.245, 10.37], [10.495, 1.789, 7.758], [9.468, 9.701, 8.276], [2.093, 6.323, 6.113], [4.251, 1.66, 5.984], [3.917, 8.907, 9.595], [1.266, 2.224, 10.131], [4.557, 9.635, 12.898], [6.706, 8.83, 6.443], [8.045, 3.649, 6.139], [3.962, 0.281, 13.862], [4.832, 4.174, 12.502], [3.29, 5.213, 6.101], [0.358, 8.447, 15.617], [0.684, 1.667, 12.519], [4.916, 6.592, 9.4], [4.682, 2.582, 12.241], [5.604, 4.024, 9.225], [6.157, 2.048, 12.769], [7.499, 6.244, 11.505], [1.117, 7.121, 7.152], [7.51, 2.409, 11.979], [1.428, 1.684, 5.558], [7.371, 4.934, 5.31], [9.78, 4.975, 8.404], [1.007, 2.944, 11.571], [6.162, 5.963, 5.8], [6.855, 2.518, 6.162], [9.676, 9.382, 6.706], [8.59, 4.231, 7.579], [10.389, 1.69, 6.126], [5.375, 8.168, 9.341], [3.717, 4.89, 7.631], [0.492, 8.458, 6.46], [10.494, 9.602, 18.644], [9.09, 5.296, 9.813], [5.771, 2.452, 9.569], [7.769, 7.882, 11.305], [3.497, 9.117, 23.718], [1.251, 6.621, 15.74], [1.53, 7.094, 13.674], [7.122, 3.16, 15.728], [1.748, 2.717, 23.287], [1.749, 7.966, 23.285], [10.289, 4.129, 18.349], [7.0, 6.676, 23.654], [8.642, 2.742, 18.366], [3.497, 5.302, 22.187], [5.248, 7.965, 23.286], [9.528, 0.704, 15.446], [5.804, 3.007, 18.448], [6.626, 5.716, 15.017], [9.04, 10.285, 18.163], [0.002, 0.052, 22.186], [10.397, 8.038, 19.085], [0.133, 2.706, 19.856], [10.496, 3.867, 23.711], [5.247, 9.432, 21.898], [2.108, 2.072, 19.673], [5.14, 1.36, 19.49], [5.349, 2.172, 16.402], [0.764, 10.334, 15.202], [8.527, 1.988, 16.444], [6.059, 8.249, 16.402], [10.499, 6.678, 23.654], [3.5, 1.427, 23.66], [1.749, 4.181, 21.896], [6.889, 9.468, 17.806], [5.163, 4.754, 19.241], [8.75, 9.436, 21.894], [1.75, 1.454, 21.706], [8.752, 6.707, 21.699], [8.748, 2.715, 23.28], [10.499, 9.119, 23.711], [8.95, 1.329, 19.665], [6.995, 3.866, 23.707], [5.245, 1.453, 21.7], [6.999, 1.426, 23.65], [8.6, 6.637, 19.549], [1.758, 6.656, 19.462], [5.248, 6.704, 21.702], [5.207, 9.861, 18.652], [5.246, 2.716, 23.281], [8.748, 4.184, 21.892], [8.754, 1.456, 21.698], [10.498, 5.301, 22.185], [1.751, 6.703, 21.702], [6.998, 0.049, 22.185], [0.118, 0.073, 20.014], [3.498, 3.868, 23.713], [4.751, 6.837, 13.826], [6.997, 5.301, 22.185], [3.498, 0.05, 22.191], [10.434, 5.494, 20.01], [3.779, 2.999, 19.978], [3.264, 7.158, 15.965], [3.401, 5.546, 19.964], [3.259, 0.37, 20.009], [1.751, 9.43, 21.894], [8.75, 7.968, 23.282], [7.06, 0.628, 19.996], [3.498, 6.676, 23.657], [10.499, 1.426, 23.657], [5.246, 4.182, 21.891], [2.725, 8.179, 18.905], [6.999, 9.117, 23.71], [6.947, 5.391, 20.03], [2.64, 9.888, 14.375], [9.679, 6.276, 15.094], [6.888, 0.87, 17.05], [1.171, 5.786, 17.671], [7.545, 8.152, 19.084], [7.857, 4.028, 12.239], [1.388, 5.755, 12.175], [1.647, 3.173, 17.916], [3.337, 8.134, 13.18], [8.765, 5.538, 17.877], [1.16, 10.164, 17.626], [1.571, 4.732, 14.99], [3.244, 9.848, 18.148], [6.409, 8.438, 10.568], [9.872, 3.606, 16.355], [2.114, 3.313, 16.038], [3.945, 3.557, 15.928], [9.804, 7.782, 13.675], [8.111, 8.375, 12.793], [8.385, 5.082, 15.92], [3.884, 1.371, 17.757], [5.189, 5.707, 17.493], [5.131, 6.73, 15.863], [1.704, 1.678, 15.397], [6.109, 5.509, 13.002]]}, "structure_after_r2SCAN": {"cell_angstrom": [10.5, 10.5, 29.0], "elements": "O O O O O O O O O Si O O Si Si O Si Si Si O O O O O O O Si O O O O O Si O O O O O O O O O O Si Si Si O Si O O O Si O O O Si Si O O Si Si Si O Si O Si Si O O Si O Si Si O Hf O O Hf Hf Hf O O Hf Hf O O O O Hf O O O O Hf Hf Hf Hf Hf O O O O Hf Hf O O O Hf O Hf O O O Hf Hf O O Hf O O Hf O Hf O O O Hf Hf O O O O O O Hf O O O O O O O O O O O O O Sc O Sc O O O Sc O O Ta O Sc O Sc O O Ta O Sc", "tags": "0110111011010100010100100010011100100001110011011111110100010000010011112111221212211112112211111122211222221222112122222212122111112212221211111111111111111111111111", "positions_angstrom": [[2.528, 2.356, 7.825], [2.469, 7.343, 11.196], [9.671, 0.268, 10.692], [9.384, 2.866, 5.552], [2.201, 3.951, 11.974], [10.275, 4.068, 11.6], [10.311, 9.948, 13.173], [5.701, 1.542, 8.21], [4.549, 2.165, 10.588], [2.391, 8.233, 9.824], [9.777, 0.232, 5.822], [9.83, 6.302, 12.252], [1.121, 2.605, 8.599], [9.882, 0.701, 12.228], [4.651, 5.591, 5.282], [5.046, 5.304, 8.437], [5.757, 1.38, 6.598], [9.977, 9.464, 9.792], [10.267, 6.33, 7.638], [8.54, 1.53, 12.58], [6.161, 8.542, 7.94], [0.676, 4.146, 8.442], [4.715, 0.82, 15.049], [8.3, 8.687, 6.27], [2.06, 7.514, 8.423], [2.782, 2.344, 6.206], [3.529, 1.8, 12.978], [6.246, 7.569, 5.497], [6.214, 5.723, 7.405], [9.045, 8.257, 10.364], [1.085, 9.225, 9.977], [8.924, 5.179, 11.424], [2.756, 3.814, 5.519], [6.211, 10.37, 6.123], [7.17, 2.277, 10.344], [10.495, 1.789, 7.758], [9.468, 9.701, 8.276], [2.093, 6.323, 6.113], [4.251, 1.66, 5.984], [3.878, 8.928, 9.563], [1.231, 2.237, 10.134], [4.436, 9.756, 12.757], [6.706, 8.83, 6.443], [8.045, 3.649, 6.139], [3.863, 0.388, 13.74], [4.78, 4.26, 12.35], [3.29, 5.213, 6.101], [0.24, 8.695, 15.594], [0.61, 1.73, 12.501], [4.901, 6.602, 9.392], [4.606, 2.671, 12.143], [5.612, 4.04, 9.227], [6.073, 2.151, 12.726], [7.477, 6.307, 11.397], [1.117, 7.121, 7.152], [7.434, 2.493, 11.941], [1.428, 1.684, 5.558], [7.371, 4.934, 5.31], [9.78, 4.975, 8.404], [1.002, 2.989, 11.553], [6.162, 5.963, 5.8], [6.855, 2.518, 6.162], [9.676, 9.382, 6.706], [8.59, 4.231, 7.579], [10.389, 1.69, 6.126], [5.329, 8.187, 9.309], [3.717, 4.89, 7.631], [0.492, 8.458, 6.46], [10.405, 9.775, 18.311], [9.101, 5.288, 9.81], [5.749, 2.465, 9.54], [7.703, 7.952, 11.25], [3.388, 9.298, 23.358], [1.167, 6.925, 15.555], [1.358, 7.416, 13.548], [6.962, 3.359, 15.404], [1.639, 2.898, 22.928], [1.64, 8.147, 22.926], [10.2, 4.281, 18.041], [6.891, 6.858, 23.294], [8.535, 2.923, 18.024], [3.388, 5.483, 21.828], [5.14, 8.146, 22.926], [9.437, 0.919, 15.176], [5.666, 3.169, 18.122], [6.56, 5.927, 14.774], [8.951, 10.442, 17.818], [-0.107, 0.233, 21.827], [10.31, 8.204, 18.73], [0.05, 2.823, 19.473], [10.387, 4.048, 23.352], [5.138, 9.613, 21.538], [2.044, 2.178, 19.239], [5.036, 1.5, 19.17], [5.207, 2.4, 16.12], [0.672, 10.545, 15.026], [8.389, 2.21, 16.102], [6.005, 8.455, 16.078], [10.39, 6.859, 23.294], [3.391, 1.608, 23.3], [1.64, 4.362, 21.536], [6.82, 9.676, 17.468], [5.048, 4.916, 18.937], [8.642, 9.617, 21.534], [1.642, 1.636, 21.346], [8.643, 6.888, 21.34], [8.639, 2.896, 22.921], [10.39, 9.3, 23.352], [8.85, 1.492, 19.304], [6.887, 4.047, 23.347], [5.136, 1.634, 21.34], [6.891, 1.607, 23.291], [8.491, 6.811, 19.2], [1.659, 6.837, 19.14], [5.139, 6.885, 21.343], [5.118, 10.041, 18.292], [5.138, 2.897, 22.921], [8.639, 4.365, 21.533], [8.645, 1.637, 21.338], [10.389, 5.482, 21.826], [1.642, 6.884, 21.343], [6.89, 0.23, 21.825], [-0.01, 0.214, 19.69], [3.39, 4.05, 23.354], [4.618, 6.92, 13.602], [6.889, 5.482, 21.826], [3.39, 0.232, 21.832], [10.335, 5.658, 19.667], [3.648, 3.169, 19.65], [3.196, 7.432, 15.714], [3.3, 5.74, 19.623], [3.191, 0.491, 19.68], [1.642, 9.611, 21.534], [8.641, 8.149, 22.922], [6.964, 0.771, 19.643], [3.389, 6.857, 23.298], [10.39, 1.608, 23.298], [5.137, 4.363, 21.532], [2.575, 8.365, 18.517], [6.89, 9.298, 23.351], [6.843, 5.564, 19.686], [2.53, 10.048, 14.267], [9.62, 6.522, 14.982], [6.786, 1.101, 16.77], [1.117, 5.905, 17.364], [7.45, 8.322, 18.718], [7.829, 4.099, 12.193], [1.291, 5.685, 12.401], [1.56, 3.379, 17.563], [3.205, 8.251, 13.017], [8.663, 5.682, 17.571], [1.09, 10.456, 17.373], [1.458, 5.046, 14.549], [3.195, 9.996, 17.729], [6.351, 8.498, 10.531], [9.815, 3.794, 16.01], [1.92, 3.589, 15.678], [3.768, 3.748, 15.62], [9.695, 7.954, 13.534], [7.942, 8.446, 12.752], [8.308, 5.279, 15.628], [3.698, 1.567, 17.507], [5.078, 5.881, 17.202], [5.058, 6.935, 15.591], [1.58, 1.924, 15.129], [6.01, 5.64, 12.795]]}, "run_times": ["melt and quench of 2 cells with the learned potential PET-MAD, 64 runs (166 atoms): 2,144 to 5,477 s each on 4 vCPUs (AMD EPYC, Intel Xeon).", "r²SCAN relaxation, 127 runs (166 atoms): 121 to 1,001 s each on 16 vCPUs (AMD EPYC, Intel Xeon).", "HSE06 single point, 4 runs (166 atoms): 422 to 528 s each on 16 vCPUs (AMD EPYC)."]}